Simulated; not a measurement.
{"formula": "C18H10FeN6Ni", "space_group": "Pnnm", "property": "orbital make-up of the electronic states", "method": {"name": "r²SCAN+rVV10, with Löwdin's projections of the states", "program": "our DFT code", "known_error": "In our tests on 61 crystals, our DFT code and VASP agreed within 0.05 eV on a centre and 1 point on a share nine times in ten, but another choice of orbitals often changes a share by 10 to 60% of itself, and typically moves a centre by 0.1 eV, or by 0.3 for an early metal's d and 0.7 for a metal's p."}, "notes": ["Our DFT code projects the states on free atoms' orbitals, made orthogonal by Löwdin's method, and our own script averages over energy, so counts and shares are approximate.", "A shell's centre is the mean energy of the middle 80% of its filled states, over all its element's atoms, and its marks are the means around their 10% and 90% points. Its count includes its share of the bonds, so a formally empty shell has one too.", "What a shell has below the lowest energy that is counted, as in the 2s bands of N, O and F, is left out, so its count can be short.", "Energies are from the valence-band top, and states are counted down to −12 eV. A shell may have gaps between its marks, so its centre is a mean and needn't be a level. Weight in a distant band can pull a mark far out, and the centre too.", "The shares of the highest filled and the lowest empty state are means over any states that are degenerate with them. Those within 0.3 eV can differ, since a flatter band nearby can outweigh that state.", "The rest of the states lies in shells that aren't named, such as most elements' outer s, or in no orbital, as between the atoms. Most metals' empty p shells aren't projected on, so their neighbours' counts and shares take in part of that weight.", "The remaining notes are on the crystal's structure and ground state.", "The gap in r²SCAN+rVV10 is typically 20 to 30% too narrow, by our tests."], "structure": {"cell": {"a": 6.807, "b": 16.982, "c": 6.903}, "sites": [["Fe", "2a", 0, 0, 0], ["Ni", "2c", 0, 0.5, 0], ["C", "4g", 0.0374, 0.249, 0], ["C", "4g", 0.0763, 0.1681, 0], ["C", "4g", 0.1592, 0.7266, 0], ["C", "4g", 0.1938, 0.3041, 0], ["C", "4g", 0.2537, 0.8622, 0], ["C", "4g", 0.3046, 0.7834, 0], ["C", "4g", 0.3241, 0.3522, 0], ["C", "8h", 0.1864, 0.5146, 0.1873], ["N", "4g", 0.0658, 0.8864, 0], ["N", "8h", 0.1921, 0.0159, 0.1945], ["H", "4g", 0.1938, 0.6643, 0], ["H", "4g", 0.2257, 0.1463, 0], ["H", "4g", 0.364, 0.908, 0], ["H", "4g", 0.4379, 0.3954, 0], ["H", "4g", 0.458, 0.7667, 0]], "relaxed_in": "r²SCAN+rVV10", "starting_structure": "a measured one from the Crystallography Open Database"}, "values": {"filled_shells": {"Fe 3d": {"electrons_per_atom": 6.5, "centre_eV": -1.1, "lower_mark_eV": -6.0, "upper_mark_eV": -0.1}, "Ni 3d": {"electrons_per_atom": 8.6, "centre_eV": -2.3, "lower_mark_eV": -5.9, "upper_mark_eV": -0.9}, "C 2p": {"electrons_per_atom": 2.6, "centre_eV": -5.25, "lower_mark_eV": -9.0, "upper_mark_eV": -2.2}, "N 2p": {"electrons_per_atom": 3.5, "centre_eV": -5.1, "lower_mark_eV": -8.3, "upper_mark_eV": -2.9}, "H 1s": {"electrons_per_atom": 0.6, "centre_eV": -7.21, "lower_mark_eV": -9.6, "upper_mark_eV": -4.6}}, "shares_within_0.3_eV_of_the_valence_band_top_percent": {"Fe 3d": 78, "C 2p": 14, "Ni 3d": 5, "N 2p": 2, "the rest": 1}, "shares_within_0.3_eV_of_the_conduction_band_bottom_percent": {"C 2p": 74, "N 2p": 19, "Fe 3d": 2, "the rest": 5}, "shares_of_the_highest_filled_state_percent": {"Fe 3d": 82, "C 2p": 14, "N 2p": 4, "Ni 3d": 1}, "shares_of_the_lowest_empty_state_percent": {"C 2p": 71, "N 2p": 24, "the rest": 5}}, "ground_state": {"method": "r²SCAN+rVV10", "program": "our DFT code", "energy_above_hull_meV_per_atom": 340, "magnetic_order": "none"}, "notes_on_the_results": {"notes": ["The remaining notes are on the crystal's structure and ground state.", "Its volume ends 12% smaller than in the measured structure from which it began. The calculation leaves out thermal and zero-point expansion.", "The crystal's relaxation began in space group P2_12_12 with 72 atoms in the primitive cell, and ended within 0.03 Å of the higher symmetry of space group Pnnm."]}, "run_times": {"this_property": ["Our DFT code, r²SCAN+rVV10 single point with density of states (72 atoms, 48 k-points, 256-point k-mesh for the density of states): 5.5 min on 16 vCPUs (AMD EPYC)."]}}